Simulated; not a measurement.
{"formula": "Cs4Hg3Br10", "space_group": "I4/mmm", "property": "electric field gradients and quadrupole couplings", "method": {"name": "r²SCAN+rVV10", "program": "dft", "known_error": "These runs use's own PAW data, which differ from the ground state's."}, "notes": ["The gradients are for atoms at rest. Vzz is the tensor's principal value of largest size. A coupling is the size of eQVzz/h, for the isotope's tabulated quadrupole moment Q (Stone, IAEA, INDC(NDS)-0833, 2021). A site's number counts its element's sites in the structure's order.", "Spin–orbit coupling is left out, which can move the gradients at and beside Hg. In our tests it moved some heavy elements' by next to nothing, and Bi's in Bi₂Se₃ by over half."], "structure": {"cell": {"a": 5.558, "c": 39.484}, "sites": [["Cs", "4e", 0, 0, 0.3022], ["Cs", "4e", 0, 0, 0.4325], ["Hg", "2a", 0, 0, 0], ["Hg", "4e", 0, 0, 0.1426], ["Br", "4c", 0, 0.5, 0], ["Br", "4e", 0, 0, 0.0703], ["Br", "4e", 0, 0, 0.2115], ["Br", "8g", 0, 0.5, 0.1363]], "relaxed_in": "r²SCAN+rVV10", "starting_structure": "a calculated one from the Alexandria database"}, "values": {"sites": {"Cs1": {"Vzz_1e21_V_per_m2": -1.62, "asymmetry": 0.0, "isotope": "133Cs", "quadrupole_coupling_size_MHz": 0.134, "highest_NQR_line_MHz": 0.029}, "Cs2": {"Vzz_1e21_V_per_m2": 0.58, "asymmetry": 0.0, "isotope": "133Cs", "quadrupole_coupling_size_MHz": 0.048, "highest_NQR_line_MHz": 0.01}, "Hg1": {"Vzz_1e21_V_per_m2": -2.58, "asymmetry": 0.0, "Vzz_axis": "along c (towards a neighbouring Br)", "isotope": "201Hg", "quadrupole_coupling_size_MHz": 24.1, "highest_NQR_line_MHz": 12.1}, "Hg2": {"Vzz_1e21_V_per_m2": -4.16, "asymmetry": 0.0, "Vzz_axis": "along c (towards a neighbouring Br)", "isotope": "201Hg", "quadrupole_coupling_size_MHz": 38.9, "highest_NQR_line_MHz": 19.5}, "Br1": {"Vzz_1e21_V_per_m2": 36.5, "asymmetry": 0.03, "isotope": "79Br", "quadrupole_coupling_size_MHz": 272, "highest_NQR_line_MHz": 136}, "Br2": {"Vzz_1e21_V_per_m2": 35.9, "asymmetry": 0.0, "isotope": "79Br", "quadrupole_coupling_size_MHz": 268, "highest_NQR_line_MHz": 134}, "Br3": {"Vzz_1e21_V_per_m2": 24.6, "asymmetry": 0.0, "isotope": "79Br", "quadrupole_coupling_size_MHz": 183, "highest_NQR_line_MHz": 91.7}, "Br4": {"Vzz_1e21_V_per_m2": 33.2, "asymmetry": 0.02, "isotope": "79Br", "quadrupole_coupling_size_MHz": 248, "highest_NQR_line_MHz": 124}}}, "ground_state": {"method": "r²SCAN+rVV10", "program": "dft", "energy_above_hull_meV_per_atom": 9, "magnetic_order": "none"}, "notes_on_the_results": {"notes": ["At Cs1, Cs2, Br1, Br2, Br3 and Br4, a coarser mesh of k-points may change the gradient by up to a quarter, or by 0.04 × 10²¹ V/m² where it is small.", "We haven't compared a gradient at Hg1 and Hg2 with measurement, so the known error doesn't cover it."]}, "run_times": {"this_property": ["r²SCAN+rVV10 single point with electric field gradients (17 atoms, 324 k-points): 92 s on 4 vCPUs (Intel Xeon).", "r²SCAN+rVV10 single point with electric field gradients on a coarser k-mesh as a check (17 atoms, 243 k-points): 27 s on 4 vCPUs (Intel Xeon).", "Together these used 7.9 vCPU-minutes."]}}